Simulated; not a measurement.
{"material": "amorphous SiO₂/largely crystalline HfO₂ with an oxide layer of 75% Ga and 25% Be", "family": "dipole layers between amorphous silica and largely crystalline hafnia", "design": {"dopant": "Be", "codopant": "Ga", "share": 75}, "added_cations_1e14_per_cm2": {"Be": 1.81, "Ga": 5.44}, "method": "Learned potentials made this structure. NEP89 quenched the two films, and PET-MAD relaxed them, and then, with every mass set to 25 u, melted the middle of the stack at 5000 K, held it at 3200 K for 4.5 ps, cooled it to 1400 K in 9 ps and then to 100 K, and relaxed it. r²SCAN at 500 eV (PAW, Γ point, dipole correction) then relaxed it for up to 12 steps, towards 0.12 eV/Å. Atoms tagged 0 stayed where the potentials put them, and those tagged 2 moved as one body. The undoped stacks' and crystalline oxides' values were calculated beforehand in the DFT code, with the same PAW files. A threshold shift is the vacuum step of a blank, which is the same stack with a layer of HfO₂, less this stack's.", "check_against_measurements": "This method missed its check: for six elements, differences between mean shifts were 0.32 V off, where 0.25 was allowed and predicting no change gives 0.44. That supports a large change's direction, and not its size. The other quantities are unchecked. No measured shift was compared for Be. No measured shift was compared for Ga.", "limits": "There is no silicon channel, gate metal or fixed charge, and the layer was put at the interface by hand. The potentials have no explicit long-range electrostatics. PET-MAD's energies favour large dipoles more than r²SCAN's do, so it probably exaggerates differences between layers. The slab's free faces can set its gap. The melt's height is fixed by an assumed volume for each oxide, which the added thickness mostly repeats.", "note": "This is one small glass. Its step scatters from glass to glass by 0.6 to 1.2 V, depending on the layer, so only the mean of many is a prediction. A state's shares are as the DFT code divides it among the atoms, and another division would give other shares.", "zero_of_the_shifts": "The blank only adds HfO₂ to HfO₂, which should shift nothing, yet its vacuum step lies 0.26 ± 0.05 V from that of the stack with no layer, for an unknown cause. So the zero of these shifts is unsure by about that much, and those from the blank were mostly more negative than the measured ones.", "threshold_shift_of_all_cells_V": {"mean": 0.163, "standard_error": 0.08, "cells": 128, "mean_from_the_stack_with_no_layer": 0.428}, "r2SCAN": {"vacuum_step_hafnia_less_silica_eV": -2.722, "slab_gap_eV": 3.522, "highest_filled_state_shares": {"O": 0.93, "Si": 0.02, "Hf": 0.0, "Be": 0.02, "Ga": 0.03}, "lowest_empty_state_shares": {"O": 0.38, "Si": 0.0, "Hf": 0.61, "Be": 0.0, "Ga": 0.0}, "threshold_shift_V": 1.431, "largest_force_left_eV_per_angstrom": 0.506, "dopants": {"Be": {"effective_coordination_number": 3.43, "oxygen_bond_angstrom": 1.589, "share_of_its_oxygens_on_Si": 0.29, "share_of_its_oxygens_on_Hf": 0.43}, "Ga": {"effective_coordination_number": 4.1, "oxygen_bond_angstrom": 1.863, "share_of_its_oxygens_on_Si": 0.18, "share_of_its_oxygens_on_Hf": 0.73}}, "Si_O_Si_bridges": 45, "oxygens_on_one_Si": 6, "O_O_bonds": 0}, "structure_from_the_learned_potentials": {"cell_angstrom": [10.5, 10.5, 29.0], "elements": "O Si O Si O O O Si Si Si Si O O O O O O O Si O O O O O O O O Si Si O O O Si Si Si Si O O O O O Si O Si Si O O Si O O O Si Si Si O O Si O O O O O O O O O O Si Si O O Si O O O Hf Hf O O O O Hf Hf O O Hf O O O Hf Hf O Hf O O O O O O Hf Hf Hf O Hf Hf O O O O O O O O O Hf Hf Hf O O O O Hf Hf O O O Hf O O Hf O Hf Hf O Hf O O O O Hf O O O O Be O Be O O Ga O Ga O Ga O Ga O Ga O O Ga O O", "tags": "0001110010001000011100110010001011000011000011100001111111001111101111101221112211222212211111211122221112111111111222212222221111212121221222221111111111111111111", "positions_angstrom": [[5.39, 8.342, 6.108], [2.246, 3.444, 6.192], [2.34, 6.485, 8.176], [3.543, 8.964, 11.193], [9.06, 5.176, 10.966], [4.337, 8.355, 15.292], [1.194, 2.421, 5.475], [0.856, 8.887, 6.691], [7.704, 4.471, 10.417], [4.861, 2.137, 6.807], [2.404, 6.354, 6.547], [0.125, 1.775, 7.8], [9.44, 10.076, 10.674], [1.341, 10.381, 6.253], [5.27, 7.155, 8.424], [6.27, 3.005, 6.819], [5.158, 4.375, 8.667], [3.069, 3.76, 10.064], [1.869, 1.085, 11.406], [3.938, 4.664, 12.276], [3.773, 2.955, 5.9], [7.704, 4.504, 8.702], [8.701, 0.531, 13.081], [10.094, 6.304, 14.442], [3.962, 6.274, 6.178], [1.108, 8.76, 8.288], [2.474, 8.038, 10.392], [6.443, 4.4, 7.671], [5.823, 9.786, 6.722], [7.312, 9.922, 6.133], [7.025, 0.469, 10.312], [1.628, 7.661, 5.952], [5.457, 5.176, 12.588], [6.602, 1.782, 11.14], [0.986, 2.712, 8.78], [5.941, 8.342, 9.279], [6.418, 5.698, 6.679], [5.719, 9.681, 8.351], [3.079, 0.023, 11.123], [9.526, 8.568, 12.707], [4.353, 1.982, 8.358], [0.433, 1.247, 6.296], [5.031, 0.62, 6.248], [8.786, 10.09, 6.686], [9.76, 10.072, 12.258], [5.007, 8.624, 10.578], [3.599, 8.589, 12.757], [1.553, 7.498, 9.19], [9.752, 8.802, 6.423], [9.444, 0.815, 5.834], [1.853, 4.984, 5.857], [2.655, 3.929, 11.632], [0.112, 5.131, 10.485], [4.059, 7.498, 13.853], [0.721, 0.336, 12.294], [2.395, 2.425, 12.215], [7.237, 0.59, 13.774], [5.232, 2.492, 10.675], [0.121, 3.906, 9.427], [8.699, 10.322, 8.301], [7.501, 8.418, 9.697], [6.436, 5.164, 11.248], [6.049, 4.188, 13.745], [0.381, 6.594, 9.84], [1.392, 1.657, 9.959], [2.088, 3.343, 7.791], [1.262, 4.801, 11.62], [8.155, 9.943, 9.752], [4.429, 3.163, 9.449], [7.745, 2.912, 10.891], [6.31, 1.361, 12.683], [5.295, 6.881, 6.822], [7.301, 1.667, 15.086], [7.868, 0.576, 23.521], [7.54, 9.326, 21.708], [4.524, 5.672, 19.397], [6.097, 3.339, 15.471], [6.597, 9.761, 14.341], [10.309, 0.581, 23.47], [5.012, 9.332, 21.512], [3.654, 7.569, 19.711], [5.058, 2.34, 19.424], [1.178, 4.076, 21.997], [2.617, 4.075, 23.523], [5.058, 7.58, 23.47], [9.014, 5.826, 23.097], [8.97, 0.748, 19.71], [7.868, 4.076, 23.525], [2.291, 2.326, 21.709], [10.234, 2.405, 19.269], [7.554, 0.57, 18.248], [0.924, 4.054, 19.875], [2.593, 4.001, 17.172], [6.258, 0.529, 19.846], [2.618, 0.575, 23.523], [2.331, 10.386, 16.006], [7.149, 7.552, 16.414], [0.996, 0.625, 19.81], [7.54, 2.327, 21.71], [3.763, 5.825, 23.098], [3.764, 9.324, 23.097], [6.428, 4.077, 21.998], [9.004, 1.959, 17.55], [10.16, 5.587, 19.417], [10.058, 9.516, 19.442], [2.29, 9.326, 21.708], [0.678, 7.506, 19.573], [6.198, 7.829, 19.734], [1.441, 2.368, 17.727], [8.845, 3.836, 19.729], [3.732, 3.724, 18.999], [2.792, 5.758, 18.169], [1.908, 7.767, 16.584], [2.943, 6.408, 14.16], [7.496, 4.432, 18.304], [1.177, 0.576, 21.997], [9.014, 2.326, 23.098], [10.309, 4.081, 23.467], [10.263, 2.333, 21.513], [8.329, 6.269, 18.948], [7.869, 7.576, 23.522], [1.178, 7.576, 21.995], [9.013, 9.326, 23.097], [2.618, 7.574, 23.521], [10.262, 9.335, 21.511], [10.262, 5.835, 21.512], [4.836, 9.322, 19.309], [5.883, 5.701, 18.016], [8.385, 9.139, 18.467], [9.738, 4.752, 15.623], [2.29, 5.825, 21.708], [2.181, 0.474, 17.972], [6.428, 7.576, 21.997], [9.523, 10.403, 15.682], [6.427, 0.575, 21.996], [5.975, 9.835, 17.531], [7.541, 5.825, 21.711], [10.309, 7.581, 23.468], [9.876, 4.745, 17.615], [3.763, 2.325, 23.099], [5.013, 2.332, 21.514], [5.058, 4.08, 23.47], [5.059, 0.578, 23.469], [5.012, 5.835, 21.513], [3.089, 8.921, 16.259], [6.131, 4.1, 19.933], [10.118, 7.753, 13.78], [0.839, 8.406, 14.456], [5.346, 6.671, 13.25], [1.457, 6.688, 15.114], [3.38, 9.163, 17.875], [0.63, 9.594, 15.793], [1.329, 4.91, 15.895], [2.274, 7.547, 18.394], [7.627, 4.365, 16.218], [7.269, 7.58, 18.199], [3.782, 0.775, 19.181], [9.227, 1.646, 15.694], [4.223, 3.471, 16.169], [0.606, 9.684, 17.79], [6.102, 8.869, 15.826], [9.894, 3.03, 14.821], [6.416, 2.444, 17.886]]}, "structure_after_r2SCAN": {"cell_angstrom": [10.5, 10.5, 29.0], "elements": "O Si O Si O O O Si Si Si Si O O O O O O O Si O O O O O O O O Si Si O O O Si Si Si Si O O O O O Si O Si Si O O Si O O O Si Si Si O O Si O O O O O O O O O O Si Si O O Si O O O Hf Hf O O O O Hf Hf O O Hf O O O Hf Hf O Hf O O O O O O Hf Hf Hf O Hf Hf O O O O O O O O O Hf Hf Hf O O O O Hf Hf O O O Hf O O Hf O Hf Hf O Hf O O O O Hf O O O O Be O Be O O Ga O Ga O Ga O Ga O Ga O O Ga O O", "tags": "0001110010001000011100110010001011000011000011100001111111001111101111101221112211222212211111211122221112111111111222212222221111212121221222221111111111111111111", "positions_angstrom": [[5.39, 8.342, 6.108], [2.246, 3.444, 6.192], [2.34, 6.485, 8.176], [3.586, 9.013, 11.133], [9.128, 5.134, 11.003], [4.748, 8.261, 15.109], [1.194, 2.421, 5.475], [0.856, 8.887, 6.691], [7.807, 4.413, 10.385], [4.861, 2.137, 6.807], [2.404, 6.354, 6.547], [0.125, 1.775, 7.8], [9.465, 9.962, 10.695], [1.341, 10.381, 6.253], [5.27, 7.155, 8.424], [6.27, 3.005, 6.819], [5.158, 4.375, 8.667], [3.144, 3.727, 10.098], [1.962, 1.079, 11.36], [4.086, 4.535, 12.334], [3.773, 2.955, 5.9], [7.704, 4.504, 8.702], [8.996, 0.45, 13.165], [10.592, 6.114, 14.348], [3.962, 6.274, 6.178], [1.108, 8.76, 8.288], [2.492, 8.074, 10.382], [6.443, 4.4, 7.671], [5.823, 9.786, 6.722], [7.312, 9.922, 6.133], [7.07, 0.395, 10.312], [1.628, 7.661, 5.952], [5.595, 5.124, 12.578], [6.731, 1.763, 11.07], [0.986, 2.712, 8.78], [5.941, 8.342, 9.279], [6.418, 5.698, 6.679], [5.719, 9.681, 8.351], [3.194, 0.078, 10.985], [9.816, 8.432, 12.715], [4.353, 1.982, 8.358], [0.433, 1.247, 6.296], [5.031, 0.62, 6.248], [8.786, 10.09, 6.686], [9.939, 9.946, 12.235], [5.045, 8.61, 10.578], [3.744, 8.747, 12.72], [1.553, 7.498, 9.19], [9.752, 8.802, 6.423], [9.444, 0.815, 5.834], [1.853, 4.984, 5.857], [2.756, 3.887, 11.665], [0.18, 5.108, 10.514], [4.307, 7.55, 13.645], [0.891, 0.201, 12.219], [2.46, 2.382, 12.234], [7.491, 0.684, 13.733], [5.349, 2.461, 10.642], [0.121, 3.906, 9.427], [8.699, 10.322, 8.301], [7.513, 8.372, 9.667], [6.526, 5.018, 11.232], [6.246, 4.34, 13.872], [0.421, 6.584, 9.889], [1.404, 1.68, 9.965], [2.088, 3.343, 7.791], [1.357, 4.763, 11.626], [8.194, 9.876, 9.743], [4.49, 3.14, 9.456], [7.91, 2.834, 10.774], [6.569, 1.422, 12.646], [5.295, 6.881, 6.822], [7.666, 1.833, 14.957], [8.748, 0.314, 23.274], [8.42, 9.064, 21.46], [5.479, 5.479, 19.059], [6.539, 3.584, 15.625], [6.863, 9.865, 14.322], [11.189, 0.318, 23.223], [5.891, 9.07, 21.264], [4.441, 7.376, 19.536], [5.802, 2.123, 19.182], [2.058, 3.813, 21.749], [3.497, 3.812, 23.276], [5.938, 7.318, 23.222], [9.894, 5.564, 22.849], [9.774, 0.503, 19.367], [8.748, 3.813, 23.278], [3.171, 2.063, 21.461], [11.01, 2.218, 19.071], [8.354, 0.303, 17.912], [1.787, 3.88, 19.587], [3.164, 3.821, 17.208], [7.077, 0.272, 19.606], [3.498, 0.312, 23.275], [2.78, 10.233, 15.843], [7.558, 7.32, 16.095], [1.807, 0.34, 19.638], [8.42, 2.065, 21.462], [4.642, 5.563, 22.85], [4.643, 9.062, 22.849], [7.308, 3.815, 21.75], [9.502, 2.114, 17.505], [10.897, 5.354, 19.203], [10.768, 9.25, 19.256], [3.17, 9.064, 21.461], [1.448, 7.268, 19.358], [6.88, 7.325, 19.288], [2.058, 2.1, 17.608], [9.696, 3.69, 19.698], [4.491, 3.555, 18.965], [3.771, 5.626, 17.907], [2.528, 7.571, 16.498], [3.148, 6.497, 13.87], [8.428, 3.954, 18.051], [2.057, 0.314, 21.75], [9.894, 2.064, 22.851], [11.189, 3.819, 23.219], [11.143, 2.071, 21.265], [9.066, 5.946, 18.498], [8.749, 7.313, 23.275], [2.058, 7.314, 21.747], [9.893, 9.063, 22.85], [3.498, 7.312, 23.273], [11.142, 9.073, 21.264], [11.141, 5.572, 21.264], [5.602, 9.106, 19.068], [6.559, 4.912, 17.397], [9.102, 8.823, 18.274], [10.536, 4.448, 15.44], [3.17, 5.562, 21.461], [2.901, 0.274, 17.83], [7.307, 7.314, 21.749], [9.711, 10.476, 16.111], [7.307, 0.313, 21.749], [6.67, 9.605, 17.344], [8.42, 5.563, 21.463], [11.189, 7.319, 23.22], [10.728, 4.338, 17.479], [4.643, 2.063, 22.851], [5.893, 2.069, 21.267], [5.938, 3.818, 23.222], [5.939, 0.315, 23.221], [5.891, 5.572, 21.266], [3.542, 8.769, 16.092], [7.025, 3.846, 19.68], [10.365, 7.616, 13.821], [0.92, 8.344, 14.657], [5.534, 6.709, 12.99], [1.858, 6.631, 15.079], [4.061, 8.987, 17.677], [0.948, 9.715, 15.76], [2.05, 4.796, 15.799], [3.078, 7.324, 18.229], [8.546, 4.149, 15.98], [8.072, 7.324, 17.813], [4.56, 0.542, 19.0], [9.509, 1.701, 15.543], [4.651, 3.161, 16.175], [1.253, 9.534, 17.631], [6.521, 8.708, 15.635], [10.666, 2.695, 14.665], [7.03, 2.19, 17.585]]}, "run_times": ["melt and quench of 2 cells with the learned potential PET-MAD, 64 runs (163 atoms): 2,956 to 6,486 s each on 4 vCPUs (AMD EPYC).", "r²SCAN relaxation, 128 runs (163 atoms): 114 to 1,093 s each on 16 vCPUs (AMD EPYC, Intel Xeon).", "HSE06 single point, 4 runs (163 atoms): 380 to 1,127 s each on 16 vCPUs (AMD EPYC, Intel Xeon)."]}